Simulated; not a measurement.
{"formula": "LaPt2GaAl", "space_group": "P4/nmm", "property": "optical response and colour of a metal", "method": {"name": "r²SCAN", "program": "dft", "known_error": "In our tests on 21 metals, its reflectance near 633 nm missed the measured one by 4 percentage points in the median, but by 19 to 28 in copper, TiN and AuAl₂, and in an earlier test by 38 in VN."}, "notes": ["The spectrum is that of independent particles, without local fields or spin–orbit coupling. The free electrons' damping isn't calculated, but taken as 0.1 eV. The transitions between bands are smeared by 0.1 eV, and their lifetimes, which would smooth peaks and dips, are left out.", "A reflectance is a flat surface's at normal incidence, and the colour is that of its mirror reflection in daylight. They and ε are means over polarisations. The film is free-standing and has that mean ε, and the sunlight is AM1.5G. The sphere is far smaller than the wavelength, and a value for a range is a mean over photon energy.", "r²SCAN misplaces the f levels of La, so the transitions from or to them are unreliable.", "The lowest plasmon is taken as the first energy at which ε₁ rises through zero with an ε₂ under 2, or under 5 if that zero is sharp. The strongest peak of energy loss can lie far higher. Over 8 eV ε₁ often grazes zero, so the plasmon can be many eV wide, and another zero could have counted. Its energy hasn't been tested against measurement."], "structure": {"origin_choice": 2, "cell": {"a": 4.413, "c": 10.037}, "sites": [["La", "2c", 0.25, 0.25, 0.2534], ["Pt", "2a", 0.75, 0.25, 0], ["Pt", "2c", 0.25, 0.25, 0.6326], ["Ga", "2b", 0.75, 0.25, 0.5], ["Al", "2c", 0.25, 0.25, 0.8787]], "relaxed_in": "r²SCAN", "starting_structure": "a calculated one from the Open Quantum Materials Database"}, "values": {"unscreened_plasma_energy_of_free_electrons_eV": 4.67, "least_unscreened_plasma_energy_over_polarisations_eV": 2.52, "polarisation_of_plasmon_and_onset": "across c", "lowest_plasmon_eV": 12.49, "interband_onset_eV": null, "reflectance_percent": {"450 nm": 49, "550 nm": 51, "633 nm": 60, "650 nm": 62}, "permittivity_at_633_nm": {"ε1": -7.0, "ε2": 13}, "interband_ε2": {"0.5 eV": 70, "0.75 eV": 44, "1 eV": 34, "1.25 eV": 25, "1.5 eV": 17, "2 eV": 12, "3 eV": 6.6, "5 eV": 7.8}, "plasmonic_quality_−ε1/ε2_at_633_nm": 0.54, "colour_CIELAB": {"L*": 78, "a*": 4, "b*": 5, "C*": 6}, "sunlight_absorbed_by_an_opaque_piece_percent": 37, "daylight_through_a_10_nm_film_percent": 35, "width_of_hyperbolic_range_eV": 0.0, "absorption_of_a_small_sphere_in_water_um2_per_um3": {"400 to 700 nm": 25, "700 to 1350 nm": 5.5}, "mean_interband_ε2_from_800_to_2500_nm": 36}, "ground_state": {"method": "r²SCAN", "program": "dft", "energy_above_hull_meV_per_atom": 0, "magnetic_order": "none"}, "notes_on_the_results": {"notes": ["The DFT code found the electrons' ground state again for the spectrum, with its own PAW datasets, at the structure that an earlier build had relaxed. The spectrum's ε₁ includes, at each photon energy, the part from the empty bands above those that are summed, and from the atoms' cores where their datasets allow that.", "The free electrons' plasma energy is 4.67 eV (5.4 across c and 2.5 along c). The plasmon is given for light polarised across c, where the crystal conducts best. That polarisation's ε₁ first rises through zero at 3.17 eV, but with an ε₂ of 7.1 that is too damped to count as a plasmon. The lowest zero that is sharp, or has little loss, is the plasmon at 12.49 eV.", "Up to 8 eV, the mean ε₂ of the transitions between bands has a local peak of 8.9 at 4.6 eV. For light polarised across c, the ε₂ of the transitions between bands is already over 1 at 0.3 eV, the lowest energy that is looked at, so no onset is given. A clear window, in which it stays under 1 just above the plasmon, is looked for only where the plasmon lies under 5 eV.", "At 633 nm, depending on the polarisation, it reflects 58% across c and 64% along c, a contrast of 6 points.", "Between 0.5 and 5 eV, a small sphere of it in water absorbs with its most prominent peak at 2.92 eV, where its cross-section for each volume is 39 μm² per μm³ and ε is −2.9 + 7.1i for the polarisation that absorbs most. By 5 eV that cross-section has risen further, to 61. The sphere's plasmon needs ε₁ near −3.5 and a small ε₂.", "From 4.66 eV to 5.48 eV, ε₁ is negative for one polarisation and positive for another, and that is the widest of several such stretches. But to count as hyperbolic it has to be larger in size than ε₂ in both, and no such range is 0.05 eV wide. Within that stretch it comes nearest at 4.82 eV, where ε is −0.97 + 8.1i across c and 1.1 + 8.7i along c.", "ε₁ only grazes zero at the plasmon of 12.49 eV, so a small change in ε₁ would remove that crossing. At energies just above the plasmon it stays under 0.03, and it turns negative again at 12.70 eV. Its widest positive stretch after that is from 13.32 eV to 21.52 eV."]}, "run_times": {"this_property": ["r²SCAN single point with independent-particle optics (10 atoms, 294 k-points, 106 empty bands, k·p interpolation between 147 of the k-points): 26 s on 16 vCPUs (Intel Xeon)."]}}